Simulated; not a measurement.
{"formula": "La3ONS2", "space_group": "C2/m", "property": "infrared spectrum", "method": {"name": "r²SCAN, from the harmonic vibrations at Γ and the Born charges", "program": "dft", "known_error": "In our tests of r²SCAN on 200 measured infrared and Raman lines of 41 crystals, half of the frequencies were within 1.6% and nine in ten within 7%, soft ones worst, but no intensity was compared with a measurement."}, "notes": ["By symmetry, the optical modes are 14Ag + 7Bg, seen in Raman spectra alone; and 6Au + 12Bu, seen in infrared spectra alone.", "Only a few kinds of bond are examined in naming a mode's motion, so it may also stretch others.", "The lines are at their harmonic, transverse frequencies. Stability away from Γ wasn't calculated. Intensities are areas, averaged over directions and for a mole of the formula as it's written. A relative one has the largest as 100, and is null where symmetry forbids the line. Brackets give the direction of the field that is absorbed. Only the main shares of the kinetic energy are given.", "The remaining notes are on the crystal's structure and ground state.", "The gap in r²SCAN is typically 20 to 30% too narrow, by our tests."], "caution": "Some of these results are doubtful; see the notes after them.", "values": {"infrared_active_lines": 18, "strongest_line_cm-1": 289, "its_intensity_km_per_mol": 1285, "total_intensity_km_per_mol": 6795, "highest_polar_longitudinal_frequency_cm-1": 600, "lines": [{"frequency_cm-1": 63, "symmetry": "Ag", "relative_intensity": null, "raman_active": true, "kinetic_energy": "La 87%"}, {"frequency_cm-1": 71, "symmetry": "Bg", "relative_intensity": null, "raman_active": true, "kinetic_energy": "La 93%"}, {"frequency_cm-1": 78, "symmetry": "Bg", "relative_intensity": null, "raman_active": true, "kinetic_energy": "La 86%"}, {"frequency_cm-1": 86, "symmetry": "Ag", "relative_intensity": null, "raman_active": true, "kinetic_energy": "La 90%"}, {"frequency_cm-1": 87, "symmetry": "Au (∥ b)", "relative_intensity": 1, "raman_active": false, "kinetic_energy": "La 94%"}, {"frequency_cm-1": 91, "symmetry": "Bu (⊥ b)", "relative_intensity": 11, "raman_active": false, "kinetic_energy": "S 78%, La 20%"}, {"frequency_cm-1": 98, "symmetry": "Ag", "relative_intensity": null, "raman_active": true, "kinetic_energy": "La 90%"}, {"frequency_cm-1": 107, "symmetry": "Bu (⊥ b)", "relative_intensity": 0, "raman_active": false, "kinetic_energy": "La 94%"}, {"frequency_cm-1": 110, "symmetry": "Bg", "relative_intensity": null, "raman_active": true, "kinetic_energy": "La 98%"}, {"frequency_cm-1": 114, "symmetry": "Au (∥ b)", "relative_intensity": 0, "raman_active": false, "kinetic_energy": "La 97%"}, {"frequency_cm-1": 124, "symmetry": "Ag", "relative_intensity": null, "raman_active": true, "kinetic_energy": "La 76%, S 22%"}, {"frequency_cm-1": 137, "symmetry": "Bu (⊥ b)", "relative_intensity": 9, "raman_active": false, "kinetic_energy": "La 86%"}, {"frequency_cm-1": 149, "symmetry": "Bu (⊥ b)", "relative_intensity": 5, "raman_active": false, "kinetic_energy": "La 85%"}, {"frequency_cm-1": 150, "symmetry": "Ag", "relative_intensity": null, "raman_active": true, "kinetic_energy": "S 65%, La 35%"}, {"frequency_cm-1": 181, "symmetry": "Ag", "relative_intensity": null, "raman_active": true, "kinetic_energy": "La 87%"}, {"frequency_cm-1": 182, "symmetry": "Au (∥ b)", "relative_intensity": 48, "raman_active": false, "kinetic_energy": "S 84%, La 16%"}, {"frequency_cm-1": 184, "symmetry": "Bg", "relative_intensity": null, "raman_active": true, "kinetic_energy": "S 89%"}, {"frequency_cm-1": 190, "symmetry": "Ag", "relative_intensity": null, "raman_active": true, "kinetic_energy": "La 93%"}, {"frequency_cm-1": 191, "symmetry": "Bu (⊥ b)", "relative_intensity": 7, "raman_active": false, "kinetic_energy": "S 57%, La 42%"}, {"frequency_cm-1": 196, "symmetry": "Bu (⊥ b)", "relative_intensity": 13, "raman_active": false, "kinetic_energy": "La 54%, S 46%"}, {"frequency_cm-1": 205, "symmetry": "Ag", "relative_intensity": null, "raman_active": true, "kinetic_energy": "S 87%"}, {"frequency_cm-1": 206, "symmetry": "Au (∥ b)", "relative_intensity": 17, "raman_active": false, "kinetic_energy": "S 94%"}, {"frequency_cm-1": 207, "symmetry": "Bg", "relative_intensity": null, "raman_active": true, "kinetic_energy": "S 91%"}, {"frequency_cm-1": 214, "symmetry": "Bu (⊥ b)", "relative_intensity": 82, "raman_active": false, "kinetic_energy": "S 69%, La 24%"}, {"frequency_cm-1": 219, "symmetry": "Ag", "relative_intensity": null, "raman_active": true, "kinetic_energy": "S 81%, La 17%"}, {"frequency_cm-1": 229, "symmetry": "Ag", "relative_intensity": null, "raman_active": true, "kinetic_energy": "S 89%"}, {"frequency_cm-1": 242, "symmetry": "Bu (⊥ b)", "relative_intensity": 29, "raman_active": false, "kinetic_energy": "S 67%, O 16%"}, {"frequency_cm-1": 263, "symmetry": "Bg", "relative_intensity": null, "raman_active": true, "kinetic_energy": "O 65%, N 27%", "motion": "stretches La–O"}, {"frequency_cm-1": 289, "symmetry": "Au (∥ b)", "relative_intensity": 100, "raman_active": false, "kinetic_energy": "O 60%, N 31%", "motion": "stretches La–O"}, {"frequency_cm-1": 315, "symmetry": "Bu (⊥ b)", "relative_intensity": 0, "raman_active": false, "kinetic_energy": "O 63%, N 26%", "motion": "stretches La–O"}, {"frequency_cm-1": 328, "symmetry": "Ag", "relative_intensity": null, "raman_active": true, "kinetic_energy": "O 83%", "motion": "stretches La–O"}, {"frequency_cm-1": 347, "symmetry": "Au (∥ b)", "relative_intensity": 7, "raman_active": false, "kinetic_energy": "N 65%, O 35%", "motion": "stretches La–N"}, {"frequency_cm-1": 351, "symmetry": "Bg", "relative_intensity": null, "raman_active": true, "kinetic_energy": "N 70%, O 29%", "motion": "stretches La–N"}, {"frequency_cm-1": 356, "symmetry": "Ag", "relative_intensity": null, "raman_active": true, "kinetic_energy": "O 62%, N 31%", "motion": "stretches La–O"}, {"frequency_cm-1": 378, "symmetry": "Bu (⊥ b)", "relative_intensity": 76, "raman_active": false, "kinetic_energy": "O 65%, N 15%", "motion": "stretches La–O"}, {"frequency_cm-1": 451, "symmetry": "Bu (⊥ b)", "relative_intensity": 63, "raman_active": false, "kinetic_energy": "N 62%, O 26%", "motion": "stretches La–N"}, {"frequency_cm-1": 487, "symmetry": "Ag", "relative_intensity": null, "raman_active": true, "kinetic_energy": "N 51%, O 40%", "motion": "stretches La–N and La–O"}, {"frequency_cm-1": 531, "symmetry": "Ag", "relative_intensity": null, "raman_active": true, "kinetic_energy": "N 90%", "motion": "stretches La–N"}, {"frequency_cm-1": 533, "symmetry": "Bu (⊥ b)", "relative_intensity": 60, "raman_active": false, "kinetic_energy": "N 86%", "motion": "stretches La–N"}]}, "structure": {"cell": {"a": 15.88, "b": 4.091, "c": 10.07, "beta": 97.78}, "sites": [["La", "4i", 0.0447, 0, 0.2696], ["La", "4i", 0.2014, 0, 0.6706], ["La", "4i", 0.3854, 0, 0.0481], ["O", "4i", 0.4663, 0, 0.8565], ["N", "4i", 0.1013, 0, 0.8105], ["S", "4i", 0.2108, 0, 0.1552], ["S", "4i", 0.369, 0, 0.5235]], "relaxed_in": "r²SCAN", "starting_structure": "a calculated one, made by putting other elements into a structure from the Materials Project or the Crystallography Open Database and relaxing it with the learned potential PET-OMat"}, "ground_state": {"method": "r²SCAN", "program": "dft", "energy_above_hull_meV_per_atom": 4, "magnetic_order": "none"}, "notes_on_the_results": {"notes": ["The second strongest line, at 214 cm⁻¹, is 82% as strong as the strongest, so a small error could make them change places.", "The Born charges, as means over directions and each element's atoms, are 3.94 for La, −2.92 for O, −3.73 for N and −2.59 for S. A line's dipole needn't follow from the mean Born charges, since their principal values run from 2.96 to 5.12 for La, from −4.54 to −3.15 for N and from −3.05 to −1.98 for S."]}, "run_times": {"this_property": ["r²SCAN DFPT Γ-point phonons, permittivity and Born charges with their ground state (14 atoms, 60 k-points, further k-points of its own for the field's response): 52 s on 16 vCPUs (AMD EPYC)."]}}